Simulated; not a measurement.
{"formula": "YZr2As3", "space_group": "Immm", "property": "relaxed structure and formation energy", "method": {"name": "r²SCAN", "program": "dft", "known_error": "On compounds other than oxides and halides in our tests, it missed measured formation enthalpies by 0.06 eV per atom and volumes by 1.6% on average. Its competing phases and elements may have used any of our builds. Put on one zero, their energies agreed within 0.13 meV per atom in nine of ten, but about one magnetic run in fifty ended in another state."}, "notes": ["A learned potential took the relaxation's first steps, and DFT finished it. No distortion of lower symmetry was looked for, except any that an order of spins or orbitals brings, so the crystal may be unstable against one.", "The hull is built from a list of measured and predicted phases of these elements, in the same method. Most of those were relaxed by a learned potential and then loosely by DFT, which in a few left the potential's cell as it was.", "In our tests the cohesive energies of 22 transition metals missed by 0.4 eV per atom on average, and a compound carries its elements' errors in proportion.", "The states at the Fermi level are averaged over about 0.1 eV.", "A label such as As1 counts that element's sites, in the structure's order.", "The formation energy is relative to hcp Y (ferromagnetic in r²SCAN, unlike the real metal; the moments lower that metal by about 40 meV per Y atom), ω-Zr (lower in r²SCAN than its usual form) and black As (not its usual form).", "Our list of phases has no other structure of this formula, so none was compared."], "values": {"formation_energy_eV_per_atom": -1.441, "energy_above_hull_meV_per_atom": 52, "cohesive_energy_eV_per_atom": 5.46, "band_gap_eV": 0.0, "states_at_fermi_level_per_eV_per_atom": 0.37, "unenhanced_sommerfeld_coefficient_mJ_per_K2_per_mol_of_atoms": 0.88, "density_g_per_cm3": 6.37, "volume_Å3_per_atom": 21.55, "magnetic_order": "none", "dimensions_of_bonding": 3, "is_polar": false, "nearest_neighbours_Å": {"Zr–As": 2.74, "Y–As": 2.79}, "neighbours": {"Y": "6 As (2 at 2.79 and 4 at 2.84 Å) [YAs₆ octahedron]", "Zr": "6 As (2 at 2.74, 2 at 2.76 and 2 at 2.79 Å) [ZrAs₆ octahedron]", "As1": "4 Zr at 2.74 Å and 2 Y at 2.79 Å", "As2": "4 Zr (2 at 2.76 and 2 at 2.79 Å) and 2 Y at 2.84 Å"}, "shortest_distances_of_other_pairs_Å": {"Zr–Zr": 3.82, "Y–Zr": 3.91, "Y–Y": 3.94}, "lowest_mixture_of_other_formulas": [{"formula": "ZrAs", "space_group": "P6_3/mmc", "share_of_atoms": 0.667, "formation_energy_eV_per_atom": -1.332, "structure_is_from": "the Materials Project"}, {"formula": "YAs", "space_group": "Fm-3m", "share_of_atoms": 0.333, "formation_energy_eV_per_atom": -1.816, "structure_is_from": "the Materials Project"}], "energy_above_that_mixture_meV_per_atom": 52}, "structure": {"cell": {"a": 3.936, "b": 5.572, "c": 11.789}, "sites": [["Y", "2a", 0, 0, 0], ["Zr", "4i", 0, 0, 0.3378], ["As", "2d", 0.5, 0, 0.5], ["As", "4j", 0.5, 0, 0.174]], "relaxed_in": "r²SCAN", "before_relaxation": {"source": "a calculated one from the Alexandria database", "space_group": "Immm", "cell": {"a": 3.936, "b": 5.59, "c": 11.857}, "sites": [["Y", "2a", 0, 0, 0], ["Zr", "4i", 0, 0, 0.3379], ["As", "2d", 0.5, 0, 0.5], ["As", "4j", 0.5, 0, 0.1741]]}}, "notes_on_the_results": {"notes": ["Through its 6 As, Y shares edges with 2 Y and 10 Zr, and corners with 2 Y (Y–As–Y 180°) and 4 Zr. Through its 6 As, Zr shares edges with 5 Y and 7 Zr, and corners with 2 Y and 4 Zr (Zr–As–Zr 174 to 180°).", "No lower state came from starting with parallel or opposed spins."]}, "run_times": {"relaxation_and_ground_state": ["The learned potential PET-MAD, first guess at the structure, which DFT may not use (6 atoms): 14 s on 4 vCPUs (AMD EPYC).", "r²SCAN single point, 11 runs: from 7 s (6 atoms, 243 k-points, light settings) to 25 s (12 atoms, 150 k-points, spin-polarised, light settings) on 4 vCPUs (AMD EPYC), summing to 2.4 min.", "r²SCAN single point, 2 runs (12 atoms, 150 k-points, spin-polarised, light settings): 11 to 13 s each on 16 vCPUs (AMD EPYC).", "r²SCAN relaxation (6 atoms, 320 k-points, 4 steps): 16 s on 4 vCPUs (AMD EPYC).", "r²SCAN single point with band energies (6 atoms, 360 k-points, bands at 249 k-points): 12 s on 16 vCPUs (AMD EPYC).", "Together these used 21 vCPU-minutes."]}}